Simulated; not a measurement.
{"formula": "Na2CeSnSe4", "space_group": "P2/m", "property": "orbital make-up of the electronic states", "method": {"name": "r²SCAN+rVV10, with Löwdin's projections of the states", "program": "our DFT code", "known_error": "In our tests on 61 crystals, our DFT code and VASP agreed within 0.05 eV on a centre and 1 point on a share nine times in ten, but another choice of orbitals often changes a share by 10 to 60% of itself, and typically moves a centre by 0.1 eV, or by 0.3 for an early metal's d and 0.7 for a metal's p."}, "notes": ["Our DFT code projects the states on free atoms' orbitals, made orthogonal by Löwdin's method, and our own script averages over energy, so counts and shares are approximate.", "A shell's centre is the mean energy of the middle 80% of its filled states, over all its element's atoms, and its marks are the means around their 10% and 90% points. Its count includes its share of the bonds, so a formally empty shell has one too.", "Energies are from the Fermi level, and states are counted down to −12 eV, or −17 for Ce 5d, Sn 5s, Sn 5p and Se 4p. A shell may have gaps between its marks, so its centre is a mean and needn't be a level. Weight in a distant band can pull a mark far out, and the centre too.", "Densities of states are of both spins, and are converged to about 5%, except beside narrow peaks and in dips. Those at the Fermi level are averaged over about 0.1 eV, so beside a steep edge they take in its tail.", "The rest of the states lies in shells that aren't named, such as most elements' outer s, or in no orbital, as between the atoms. Most metals' empty p shells aren't projected on, so their neighbours' counts and shares take in part of that weight.", "The d shell of Ce is wide enough to take in part of the neighbours' states, so its weight in the filled states and at the Fermi level can be too high.", "These states are calculated without spin–orbit coupling, which would split Ce 4f, Se 4p and Sn 5p.", "The remaining notes are on the crystal's structure and ground state.", "r²SCAN leaves the 4f electron of trivalent Ce at the Fermi level, which can make an insulator a metal. A partly filled 4f shell has several states in r²SCAN, and a calculation can end in one that is up to 0.1 eV per atom above the lowest.", "r²SCAN+rVV10 can give a metal moments that are too large, or that the real one lacks, and can choose the wrong order."], "caution": "The crystal's structure or ground state is in some doubt; see the notes after the results.", "values": {"filled_shells": {"Ce 5d": {"electrons_per_atom": 1.9, "centre_eV": null, "lower_mark_eV": null, "upper_mark_eV": -1.3}, "Ce 4f": {"electrons_per_atom": 1.1, "centre_eV": -0.51, "lower_mark_eV": -2.0, "upper_mark_eV": 0.0}, "Sn 5s": {"electrons_per_atom": 1.7, "centre_eV": -5.98, "lower_mark_eV": -9.6, "upper_mark_eV": -0.3}, "Sn 5p": {"electrons_per_atom": 1.8, "centre_eV": null, "lower_mark_eV": null, "upper_mark_eV": -2.5}, "Se 4p": {"electrons_per_atom": 4.7, "centre_eV": -2.48, "lower_mark_eV": -4.1, "upper_mark_eV": -1.4}}, "states_at_the_fermi_level_per_eV_per_atom": 0.93, "mean_states_per_eV_per_atom_in_ranges_from_the_fermi_level": {"−1.5 to 0 eV": 0.28, "−0.3 to 0 eV": 0.56, "0 to 0.3 eV": 0.44, "0 to 1.5 eV": 0.55}, "shares_at_the_fermi_level_percent": {"Ce 4f": 63, "Se 4p": 21, "Sn 5s": 11, "Ce 5d": 4, "the rest": 1}, "states_at_the_fermi_level_per_eV_per_atom_of_its_element": {"Ce 5d": 0.27, "Ce 4f": 4.68, "Sn 5s": 0.82, "Sn 5p": 0.024, "Se 4p": 0.39}}, "structure": {"cell": {"a": 7.273, "b": 4.171, "c": 7.288, "beta": 109.19}, "sites": [["Na", "1a", 0, 0, 0], ["Na", "1f", 0, 0.5, 0.5], ["Ce", "1e", 0.5, 0.5, 0], ["Sn", "1g", 0.5, 0, 0.5], ["Se", "2m", 0.2625, 0, 0.7498], ["Se", "2n", 0.2639, 0.5, 0.2569]], "relaxed_in": "r²SCAN+rVV10", "starting_structure": "a calculated one from the Alexandria database"}, "ground_state": {"method": "r²SCAN+rVV10", "program": "our DFT code", "energy_above_hull_meV_per_atom": 30, "magnetic_order": "ferromagnetic", "kind_of_order_is_decided_in_this_method": false}, "notes_on_the_results": {"notes": ["Part of Ce 5d lies far down, among the s bands, which pull its lower mark down to −12.0 eV, and can pull its centre too, which comes out at −3.68 eV, so neither is given as a value.", "Part of Sn 5p lies far down, among the s bands, which pull its lower mark down to −12.7 eV, and can pull its centre too, which comes out at −4.66 eV, so neither is given as a value.", "Within 1.5 eV of the Fermi level the density of states, per eV and atom and averaged over about 0.1 eV, is highest (3.24) at the upper end of that range. Unaveraged, it is under 0.002, as in a gap or a very light band, from about +0.33 to +0.78 eV.", "The remaining notes are on the crystal's structure and ground state.", "The magnetic order is undecided, since the lowest states are too close to rank with confidence."]}, "run_times": {"this_property": ["Our DFT code, r²SCAN+rVV10 single point with density of states (8 atoms, 225 k-points, 1,600-point k-mesh for the density of states, spin-polarised): 1.7 min on 16 vCPUs (Intel Xeon)."]}}